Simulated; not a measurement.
{"formula": "CaAl12O19", "space_group": "P6_3mc", "property": "surface energy and band edges", "of": {"face": "(1 0 -1 3)", "terminations": ["Al2O2 (out of Al3O4), with CaAlO4 at 0.24 Å beneath it as cut", "AlO2 (out of Al3O4), with 4 O at 0.21 Å beneath it as cut"]}, "method": {"name": "r²SCAN on a slab", "program": "dft"}, "notes": ["The cut shares one plane's atoms unevenly between the two sides, and a face that ends in a whole plane can have very different values.", "The slab's two sides differ, so its energy and stress are their means, and any pair of numbers is in the order of the terminations.", "The slab is bare and stoichiometric. A learned potential (PET-OMat) chose its cut.", "The remaining notes are on the crystal's structure and ground state.", "The gap in r²SCAN is typically 20 to 30% too narrow, by our tests."], "caution": "Some of these results are doubtful; see the notes after them.", "values": {"mean_surface_energy_J_per_m2": null, "ionisation_energy_eV": null, "electron_affinity_eV": null}, "structure": {"cell": {"a": 5.557, "c": 21.905}, "sites": [["Ca", "2b", "1/3", "2/3", 0.0007], ["Al", "2a", 0, 0, 0.0143], ["Al", "2a", 0, 0, 0.2553], ["Al", "2b", "1/3", "2/3", 0.2832], ["Al", "2b", "1/3", "2/3", 0.4466], ["Al", "2b", "1/3", "2/3", 0.5644], ["Al", "2b", "1/3", "2/3", 0.7271], ["Al", "6c", 0.1677, 0.8323, 0.8645], ["Al", "6c", 0.1693, 0.8307, 0.1463], ["O", "2a", 0, 0, 0.1048], ["O", "2a", 0, 0, 0.4027], ["O", "2b", "1/3", "2/3", 0.2005], ["O", "2b", "1/3", "2/3", 0.8097], ["O", "6c", 0.1547, 0.8453, 0.7026], ["O", "6c", 0.1556, 0.8444, 0.3067], ["O", "6c", 0.1811, 0.8189, 0.5059], ["O", "6c", 0.4965, 0.5035, 0.9047], ["O", "6c", 0.497, 0.503, 0.1064]], "relaxed_in": "r²SCAN", "starting_structure": "a calculated one from the Alexandria database", "slab": {"atoms": 320, "thickness_A": 20.1, "surface_cell": {"a": 5.56, "b": 26.38, "gamma": 84.0}}}, "ground_state": {"method": "r²SCAN", "program": "dft", "energy_above_hull_meV_per_atom": 2, "magnetic_order": "none"}, "notes_on_the_results": {"notes": ["As cut, the slab has an electric field inside, from a polar cut or from charge that passes between its sides, and it wasn't relaxed. Another termination of this face needn't have one. Such a field tilts a slab's levels, and makes its energy depend on its thickness. So its figures are unreliable, and none is given as a value.", "The cut breaks 17.8 Al–O (1.75 to 2.01 Å) and 6.9 Ca–O (2.62 to 2.80 Å) bonds per nm², besides 0.7 Al–O (2.44 Å) contacts, for the two new faces together."], "on_the_method": {"known_error": "None applies, since it gives no value."}}, "run_times": {"this_property": ["The learned potential PET-OMat, first guess at the structure, which DFT may not use (64 atoms): 11 s on 4 vCPUs (Intel Xeon).", "The learned potential PET-OMat, screening and relaxations of candidate slabs, 8 runs: from 10 s (at most 128 atoms) to 15 min (at most 200 atoms, 4 faces) on 16 vCPUs, summing to 49 min.", "r²SCAN single point, 14 runs: from 18 s (64 atoms, 300 k-points) to 13 min (320 atoms, 30 k-points, cell with vacuum) on 16 vCPUs, summing to 52 min.", "r²SCAN single point, 4 runs (64 atoms): from 57 s (20 k-points) to 2.0 min (24 k-points) on 4 vCPUs (Intel Xeon), summing to 5.2 min.", "r²SCAN single point, 2 runs (320 atoms, 30 k-points, cell with vacuum): 21 to 30 min each on 32 vCPUs (Intel Xeon).", "r²SCAN relaxation in a fixed cell, 2 runs (3 k-points, cell with vacuum, 8 steps): 98 s (320 atoms) and 2.2 min (192 atoms) on 16 vCPUs.", "r²SCAN single point with band energies (320 atoms, 4 k-points, bands at 14 k-points, cell with vacuum): 12 min on 16 vCPUs (Intel Xeon).", "r²SCAN single point with band energies (64 atoms, 16 k-points, bands at 1 k-point): 39 s on 4 vCPUs (Intel Xeon).", "HSE06 single point, 2 runs: 55 s (64 atoms, 16 k-points) and 3.6 min (192 atoms, 3 k-points, cell with vacuum) on 16 vCPUs.", "Together these used 60 vCPU-hours.", "These runs were for 6 cuts of its faces together."]}}